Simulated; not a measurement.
{"material": "amorphous SiO₂/largely crystalline HfO₂ with an oxide layer of 50% Ba and 50% P", "family": "dipole layers between amorphous silica and largely crystalline hafnia", "design": {"dopant": "P", "codopant": "Ba", "share": 50}, "added_cations_1e14_per_cm2": {"Ba": 3.63, "P": 3.63}, "method": "Learned potentials made this structure. NEP89 quenched the two films, and PET-MAD relaxed them, and then, with every mass set to 25 u, melted the middle of the stack at 5000 K, held it at 3200 K for 4.5 ps, cooled it to 1400 K in 9 ps and then to 100 K, and relaxed it. r²SCAN at 500 eV (PAW, Γ point, dipole correction) then relaxed it for up to 12 steps, towards 0.12 eV/Å. Atoms tagged 0 stayed where the potentials put them, and those tagged 2 moved as one body. The undoped stacks' and crystalline oxides' values were calculated beforehand in the DFT code, with the same PAW files. A threshold shift is the vacuum step of a blank, which is the same stack with a layer of HfO₂, less this stack's. In trials with P alone, no chain of bonds joined the silica to the hafnia in 3 of 16 cells. The shift of such a cell is that of two separate faces with the oxide between them, and not of a bonded gate stack.", "check_against_measurements": "This method missed its check: for six elements, differences between mean shifts were 0.32 V off, where 0.25 was allowed and predicting no change gives 0.44. That supports a large change's direction, and not its size. The other quantities are unchecked. No measured shift was compared for Ba. No measured shift was compared for P.", "limits": "There is no silicon channel, gate metal or fixed charge, and the layer was put at the interface by hand. The potentials have no explicit long-range electrostatics. PET-MAD's energies favour large dipoles more than r²SCAN's do, so it probably exaggerates differences between layers. The slab's free faces can set its gap. The melt's height is fixed by an assumed volume for each oxide, which the added thickness mostly repeats.", "note": "This is one small glass. Its step scatters from glass to glass by 0.6 to 1.2 V, depending on the layer, so only the mean of many is a prediction. A state's shares are as the DFT code divides it among the atoms, and another division would give other shares.", "zero_of_the_shifts": "The blank only adds HfO₂ to HfO₂, which should shift nothing, yet its vacuum step lies 0.26 ± 0.05 V from that of the stack with no layer, for an unknown cause. So the zero of these shifts is unsure by about that much, and those from the blank were mostly more negative than the measured ones.", "threshold_shift_of_all_cells_V": {"mean": -0.84, "standard_error": 0.082, "cells": 128, "mean_from_the_stack_with_no_layer": -0.575}, "r2SCAN": {"vacuum_step_hafnia_less_silica_eV": 0.124, "slab_gap_eV": 4.013, "highest_filled_state_shares": {"O": 0.96, "Si": 0.0, "Hf": 0.04, "P": 0.0, "Ba": 0.0}, "lowest_empty_state_shares": {"O": 0.69, "Si": 0.25, "Hf": 0.02, "P": 0.01, "Ba": 0.03}, "threshold_shift_V": -0.578, "largest_force_left_eV_per_angstrom": 0.088, "dopants": {"Ba": {"effective_coordination_number": 5.33, "oxygen_bond_angstrom": 2.691, "share_of_its_oxygens_on_Si": 0.24, "share_of_its_oxygens_on_Hf": 0.65}, "P": {"effective_coordination_number": 3.96, "oxygen_bond_angstrom": 1.538, "share_of_its_oxygens_on_Si": 0.19, "share_of_its_oxygens_on_Hf": 0.62}}, "Si_O_Si_bridges": 45, "oxygens_on_one_Si": 6, "O_O_bonds": 0}, "structure_from_the_learned_potentials": {"cell_angstrom": [10.5, 10.5, 30.0], "elements": "O O Si Si Si O O O Si O O Si O O Si O Si O Si Si O O O O O Si O Si O O O O Si O Si Si O O Si O O O O Si O O O O O O Si O O Si O O O O O O Si O Si O Si Si O O O Si Si O O O O O O O Hf O O Hf O Hf O Hf Hf O Hf O Hf Hf O O Hf O O O Hf O O O O O O Hf O O Hf O O Hf O O Hf O Hf O Hf O Hf Hf Hf O Hf O Hf O O O Hf O O O O O O O O O Hf O O Hf O O O P P O Ba P Ba Ba P O Ba O O O O O O O O O", "tags": "1110001110011001101110100001111000000010001001111010111100111110101110002211112111212211122112112221222112211121111121111221221112121211221111121111111111111111111111", "positions_angstrom": [[5.459, 9.255, 10.575], [9.394, 0.658, 10.749], [0.706, 6.32, 10.98], [5.177, 0.056, 6.839], [10.236, 8.836, 7.225], [8.065, 0.122, 8.538], [2.594, 2.944, 12.501], [1.518, 10.328, 10.489], [6.281, 1.343, 12.395], [1.141, 4.42, 7.618], [4.697, 5.555, 5.658], [1.245, 3.213, 11.627], [7.849, 1.584, 12.778], [2.021, 5.082, 5.254], [1.091, 3.98, 6.052], [1.287, 7.735, 11.623], [4.619, 7.897, 10.404], [6.965, 6.523, 6.802], [9.034, 9.982, 9.694], [4.856, 5.258, 9.349], [1.093, 6.318, 9.404], [5.476, 10.496, 8.402], [8.017, 6.753, 9.182], [4.266, 1.364, 6.44], [8.49, 2.088, 6.809], [3.159, 6.142, 5.784], [2.283, 10.496, 5.468], [5.223, 0.233, 9.942], [1.126, 4.845, 11.542], [1.538, 2.443, 10.2], [5.088, 6.879, 9.259], [9.384, 10.019, 6.429], [2.674, 8.983, 5.982], [4.204, 9.258, 6.559], [2.622, 1.268, 6.452], [8.585, 3.684, 6.465], [8.774, 4.814, 7.646], [2.877, 6.382, 7.371], [2.223, 1.072, 9.652], [6.706, 0.15, 6.233], [2.934, 7.616, 5.1], [1.292, 8.655, 6.814], [10.137, 0.187, 13.389], [8.154, 0.487, 6.96], [1.854, 2.555, 5.874], [8.395, 8.826, 10.649], [3.275, 4.833, 9.35], [4.081, 9.185, 14.668], [5.507, 4.82, 10.778], [9.471, 7.399, 7.032], [3.719, 2.548, 13.585], [7.084, 4.106, 5.874], [7.159, 6.708, 11.682], [9.498, 1.141, 12.324], [6.222, 1.197, 10.787], [4.602, 7.068, 11.814], [10.009, 3.853, 5.619], [5.543, 4.683, 8.022], [3.138, 8.391, 9.992], [9.627, 6.459, 11.224], [8.305, 7.212, 10.685], [5.808, 5.33, 13.473], [2.17, 8.992, 11.124], [2.164, 1.002, 8.012], [5.774, 5.905, 12.012], [2.068, 5.464, 8.435], [10.336, 2.612, 12.24], [3.773, 0.939, 10.137], [5.274, 2.477, 13.013], [8.352, 6.4, 7.664], [6.032, 5.204, 6.548], [10.206, 9.215, 8.805], [9.29, 3.266, 23.255], [1.784, 10.127, 22.636], [4.915, 4.133, 20.042], [7.019, 5.783, 18.876], [4.517, 9.884, 18.797], [4.69, 1.492, 21.146], [3.226, 8.527, 23.085], [2.198, 4.948, 21.035], [10.052, 4.768, 21.302], [0.558, 10.467, 20.779], [9.868, 8.611, 24.9], [5.721, 3.557, 21.9], [1.814, 1.532, 24.561], [2.995, 1.491, 22.898], [5.506, 7.275, 20.876], [4.885, 5.687, 22.041], [4.86, 9.432, 16.806], [4.044, 3.309, 23.051], [8.601, 1.348, 23.051], [2.831, 8.429, 19.1], [0.934, 8.485, 20.652], [6.725, 4.683, 23.796], [5.841, 0.107, 22.086], [9.518, 6.514, 19.547], [9.681, 6.961, 23.014], [7.127, 7.674, 24.826], [5.852, 6.547, 23.875], [2.355, 3.265, 18.978], [9.795, 10.102, 22.76], [1.419, 3.483, 22.762], [1.895, 8.579, 24.715], [6.618, 1.994, 22.828], [7.511, 4.384, 21.394], [0.541, 6.853, 24.475], [1.638, 6.743, 22.776], [3.582, 8.215, 21.078], [8.552, 4.721, 19.737], [4.457, 6.843, 19.223], [1.807, 4.958, 24.784], [3.581, 1.234, 19.18], [9.193, 9.605, 20.032], [3.028, 8.52, 17.089], [0.857, 3.16, 20.716], [5.889, 7.868, 16.602], [8.634, 5.171, 23.016], [7.384, 10.312, 18.487], [6.919, 1.615, 17.345], [3.485, 3.357, 14.927], [0.615, 6.572, 20.724], [2.938, 5.104, 23.076], [0.426, 3.315, 24.456], [2.111, 10.263, 19.407], [8.297, 8.47, 23.421], [9.81, 1.35, 24.743], [3.27, 5.143, 19.3], [1.839, 6.586, 19.103], [6.664, 3.452, 16.433], [7.294, 10.264, 23.419], [5.954, 4.192, 18.206], [9.831, 5.141, 24.796], [2.154, 1.612, 21.033], [5.311, 8.319, 22.638], [7.314, 6.917, 22.3], [3.072, 1.375, 17.192], [3.856, 6.694, 24.136], [4.222, 10.451, 23.323], [10.114, 3.59, 18.841], [10.066, 1.733, 21.451], [2.58, 3.24, 16.786], [7.527, 3.175, 18.928], [5.292, 2.1, 18.39], [0.602, 10.2, 24.349], [0.652, 2.601, 16.774], [9.813, 5.581, 15.352], [3.383, 0.928, 13.9], [0.624, 6.276, 15.768], [10.221, 2.276, 17.942], [5.508, 10.439, 12.98], [3.984, 6.328, 15.253], [4.081, 10.107, 13.487], [8.013, 4.157, 14.37], [8.314, 7.71, 17.579], [7.77, 10.116, 19.943], [1.429, 6.942, 14.621], [1.125, 9.538, 15.34], [7.532, 0.819, 20.855], [0.251, 1.298, 18.976], [1.607, 5.228, 16.414], [4.041, 4.614, 17.442], [3.148, 9.488, 12.404], [0.216, 7.457, 16.701], [8.988, 1.746, 17.229], [6.064, 0.397, 16.097], [6.733, 9.086, 20.59]]}, "structure_after_r2SCAN": {"cell_angstrom": [10.5, 10.5, 30.0], "elements": "O O Si Si Si O O O Si O O Si O O Si O Si O Si Si O O O O O Si O Si O O O O Si O Si Si O O Si O O O O Si O O O O O O Si O O Si O O O O O O Si O Si O Si Si O O O Si Si O O O O O O O Hf O O Hf O Hf O Hf Hf O Hf O Hf Hf O O Hf O O O Hf O O O O O O Hf O O Hf O O Hf O O Hf O Hf O Hf O Hf Hf Hf O Hf O Hf O O O Hf O O O O O O O O O Hf O O Hf O O O P P O Ba P Ba Ba P O Ba O O O O O O O O O", "tags": "1110001110011001101110100001111000000010001001111010111100111110101110002211112111212211122112112221222112211121111121111221221112121211221111121111111111111111111111", "positions_angstrom": [[5.438, 9.247, 10.549], [9.403, 0.693, 10.7], [0.684, 6.341, 10.963], [5.177, 0.056, 6.839], [10.236, 8.836, 7.225], [8.065, 0.122, 8.538], [2.609, 2.965, 12.392], [1.501, 10.358, 10.454], [6.289, 1.34, 12.348], [1.141, 4.42, 7.618], [4.697, 5.555, 5.658], [1.236, 3.24, 11.575], [7.857, 1.579, 12.727], [2.021, 5.082, 5.254], [1.091, 3.98, 6.052], [1.266, 7.766, 11.566], [4.584, 7.902, 10.359], [6.965, 6.523, 6.802], [9.039, 9.992, 9.688], [4.847, 5.268, 9.34], [1.081, 6.321, 9.384], [5.476, 10.496, 8.402], [8.009, 6.773, 9.17], [4.266, 1.364, 6.44], [8.49, 2.088, 6.809], [3.159, 6.142, 5.784], [2.283, 10.496, 5.468], [5.212, 0.234, 9.938], [1.111, 4.869, 11.517], [1.52, 2.477, 10.141], [5.059, 6.886, 9.213], [9.384, 10.019, 6.429], [2.674, 8.983, 5.982], [4.204, 9.258, 6.559], [2.622, 1.268, 6.452], [8.585, 3.684, 6.465], [8.774, 4.814, 7.646], [2.877, 6.382, 7.371], [2.221, 1.101, 9.646], [6.706, 0.15, 6.233], [2.934, 7.616, 5.1], [1.292, 8.655, 6.814], [10.147, 0.199, 13.318], [8.154, 0.487, 6.96], [1.854, 2.555, 5.874], [8.394, 8.851, 10.648], [3.27, 4.83, 9.343], [4.028, 9.194, 14.562], [5.523, 4.834, 10.75], [9.471, 7.399, 7.032], [3.727, 2.57, 13.482], [7.084, 4.106, 5.874], [7.116, 6.761, 11.65], [9.503, 1.164, 12.274], [6.244, 1.186, 10.74], [4.552, 7.055, 11.755], [10.009, 3.853, 5.619], [5.543, 4.683, 8.022], [3.115, 8.413, 9.925], [9.605, 6.476, 11.2], [8.286, 7.239, 10.677], [5.785, 5.34, 13.429], [2.152, 9.014, 11.066], [2.164, 1.002, 8.012], [5.752, 5.927, 11.98], [2.068, 5.464, 8.435], [10.338, 2.631, 12.189], [3.772, 0.963, 10.127], [5.28, 2.49, 12.914], [8.352, 6.4, 7.664], [6.032, 5.204, 6.548], [10.206, 9.215, 8.805], [9.199, 3.274, 23.032], [1.693, 10.135, 22.413], [4.823, 4.144, 19.852], [6.932, 5.79, 18.67], [4.424, 9.889, 18.656], [4.586, 1.49, 20.941], [3.135, 8.535, 22.862], [2.097, 4.96, 20.821], [9.958, 4.778, 21.084], [0.458, 10.472, 20.542], [9.777, 8.619, 24.677], [5.643, 3.57, 21.702], [1.724, 1.54, 24.338], [2.904, 1.499, 22.675], [5.428, 7.278, 20.666], [4.797, 5.702, 21.829], [4.793, 9.455, 16.674], [3.953, 3.317, 22.828], [8.51, 1.356, 22.827], [2.73, 8.435, 18.929], [0.833, 8.491, 20.449], [6.634, 4.691, 23.572], [5.751, 0.109, 21.877], [9.434, 6.518, 19.325], [9.59, 6.969, 22.791], [7.036, 7.682, 24.603], [5.761, 6.555, 23.652], [2.25, 3.276, 18.771], [9.704, 10.11, 22.537], [1.328, 3.491, 22.538], [1.804, 8.587, 24.492], [6.525, 1.992, 22.603], [7.427, 4.382, 21.17], [0.45, 6.861, 24.252], [1.547, 6.751, 22.553], [3.488, 8.207, 20.87], [8.465, 4.725, 19.516], [4.366, 6.852, 19.016], [1.716, 4.966, 24.561], [3.485, 1.237, 19.001], [9.091, 9.592, 19.789], [2.959, 8.529, 16.91], [0.763, 3.176, 20.505], [5.822, 7.898, 16.467], [8.543, 5.179, 22.793], [7.293, 10.329, 18.253], [6.808, 1.631, 17.125], [3.476, 3.391, 14.803], [0.523, 6.579, 20.506], [2.847, 5.112, 22.853], [0.335, 3.323, 24.232], [1.998, 10.274, 19.177], [8.206, 8.478, 23.198], [9.719, 1.358, 24.52], [3.188, 5.16, 19.115], [1.75, 6.595, 18.893], [6.531, 3.464, 16.228], [7.203, 10.272, 23.196], [5.859, 4.195, 18.018], [9.74, 5.149, 24.573], [2.058, 1.623, 20.797], [5.22, 8.327, 22.415], [7.221, 6.928, 22.071], [2.996, 1.372, 16.997], [3.765, 6.702, 23.913], [4.131, 10.459, 23.1], [10.026, 3.58, 18.611], [9.979, 1.743, 21.217], [2.493, 3.237, 16.616], [7.44, 3.184, 18.702], [5.205, 2.098, 18.206], [0.511, 10.208, 24.126], [0.573, 2.59, 16.548], [9.806, 5.559, 15.006], [3.371, 0.955, 13.782], [0.574, 6.262, 15.506], [10.111, 2.277, 17.696], [5.501, 10.445, 12.91], [3.929, 6.344, 15.153], [4.066, 10.132, 13.404], [7.971, 4.097, 14.248], [8.243, 7.729, 17.392], [7.677, 10.121, 19.712], [1.415, 6.958, 14.409], [1.099, 9.536, 15.256], [7.449, 0.821, 20.623], [0.087, 1.247, 18.699], [1.528, 5.218, 16.186], [3.945, 4.621, 17.268], [3.155, 9.51, 12.308], [0.113, 7.414, 16.447], [8.866, 1.825, 16.94], [5.944, 0.423, 15.88], [6.645, 9.091, 20.35]]}, "run_times": ["melt and quench of 2 cells with the learned potential PET-MAD, 64 runs (166 atoms): 2,567 to 7,205 s each on 4 vCPUs (AMD EPYC, Intel Xeon).", "r²SCAN relaxation, 128 runs (166 atoms): 124 to 1,775 s each on 16 vCPUs (AMD EPYC, Intel Xeon).", "HSE06 single point, 4 runs (166 atoms): 391 to 830 s each on 16 vCPUs (AMD EPYC)."]}